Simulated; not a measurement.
{"formula": "La2IrZn3", "space_group": "Cm", "property": "optical response and colour of a metal", "method": {"name": "r²SCAN", "program": "dft", "known_error": "In our tests on 21 metals, its reflectance near 633 nm missed the measured one by 4 percentage points in the median, but by 19 to 28 in copper, TiN and AuAl₂, and in an earlier test by 38 in VN."}, "notes": ["The spectrum is that of independent particles, without local fields or spin–orbit coupling. The free electrons' damping isn't calculated, but taken as 0.1 eV. The transitions between bands are smeared by 0.1 eV, and their lifetimes, which would smooth peaks and dips, are left out.", "A reflectance is a flat surface's at normal incidence, and the colour is that of its mirror reflection in daylight. They and ε are means over polarisations. The film is free-standing and has that mean ε, and the sunlight is AM1.5G. The sphere is far smaller than the wavelength, and a value for a range is a mean over photon energy.", "r²SCAN misplaces the f levels of La, so the transitions from or to them are unreliable.", "The lowest plasmon is taken as the first energy at which ε₁ rises through zero with an ε₂ under 2, or under 5 if that zero is sharp. The strongest peak of energy loss can lie far higher. Over 8 eV ε₁ often grazes zero, so the plasmon can be many eV wide, and another zero could have counted. Its energy hasn't been tested against measurement."], "structure": {"cell": {"a": 10.294, "b": 4.425, "c": 7.285, "beta": 129.06}, "sites": [["La", "2a", 0, 0, 0], ["La", "2a", 0.1088, 0, 0.6049], ["Ir", "2a", 0.4059, 0, 0.6333], ["Zn", "2a", 0.3779, 0, 0.2238], ["Zn", "2a", 0.7156, 0, 0.028], ["Zn", "2a", 0.7336, 0, 0.4153]], "relaxed_in": "r²SCAN", "starting_structure": "a calculated one from the Alexandria database"}, "values": {"unscreened_plasma_energy_of_free_electrons_eV": 3.29, "least_unscreened_plasma_energy_over_polarisations_eV": 2.67, "polarisation_of_plasmon_and_onset": "in the direction in which the crystal conducts best", "lowest_plasmon_eV": 12.62, "interband_onset_eV": null, "reflectance_percent": {"450 nm": 53, "550 nm": 51, "633 nm": 59, "650 nm": 60}, "permittivity_at_633_nm": {"ε1": -5.3, "ε2": 18}, "interband_ε2": {"0.5 eV": 92, "0.75 eV": 62, "1 eV": 43, "1.25 eV": 32, "1.5 eV": 25, "2 eV": 17, "3 eV": 14, "5 eV": 7.4}, "plasmonic_quality_−ε1/ε2_at_633_nm": 0.3, "colour_CIELAB": {"L*": 78, "a*": 4, "b*": 0, "C*": 4}, "sunlight_absorbed_by_an_opaque_piece_percent": 39, "daylight_through_a_10_nm_film_percent": 27, "width_of_hyperbolic_range_eV": 0.0, "absorption_of_a_small_sphere_in_water_um2_per_um3": {"400 to 700 nm": 16, "700 to 1350 nm": 4.9}, "mean_interband_ε2_from_800_to_2500_nm": 47}, "ground_state": {"method": "r²SCAN", "program": "dft", "energy_above_hull_meV_per_atom": 28, "magnetic_order": "none"}, "notes_on_the_results": {"notes": ["The free electrons' plasma energy is 3.29 eV (4.1 along b, 2.9 at 16° from c and 2.7 at 23° from a). The plasmon is given for light polarised in the direction in which the crystal conducts best. With the transitions between bands, the lowest plasmon lies at 12.62 eV, where that polarisation's ε₁ rises through zero and ε₂, with the free electrons' part, is 0.76.", "For light polarised in the direction in which the crystal conducts best, the ε₂ of the transitions between bands is already over 1 at 0.3 eV, the lowest energy that is looked at, so no onset is given. A clear window, in which it stays under 1 just above the plasmon, is looked for only where the plasmon lies under 5 eV.", "At 633 nm, depending on the polarisation, the reflectance runs from 56 to 61%, a contrast of 5 points.", "The absorption of a small sphere of it in water has no strong, clear peak between 0.5 and 5 eV, but rises to 72 μm² per μm³ by 5 eV. The sphere's plasmon needs ε₁ near −3.5 and a small ε₂.", "From 0.3 eV, the lowest energy that is looked at, to 0.79 eV, ε₁ is negative for one polarisation and positive for another, and that is the widest of several such stretches. But to count as hyperbolic it has to be larger in size than ε₂ in both, and no such range is 0.05 eV wide. Within that stretch it comes nearest at 0.30 eV, where ε is −78 + 197i along b and 34 + 145i at 9° from a."]}, "run_times": {"this_property": ["r²SCAN single point with independent-particle optics (6 atoms, 500 k-points, 250-point k-mesh for the optics, 106 bands, k·p interpolation between the k-points): 1.7 min on 4 vCPUs (AMD EPYC)."]}}